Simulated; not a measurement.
{"formula": "Cs3Pb2NpS6", "space_group": "C2/m", "property": "Bader charges", "method": {"name": "r²SCAN+rVV10, with Bader's analysis of the density", "program": "our DFT code", "known_error": "In our tests on over 100 crystals, our DFT code's and VASP's mean charges of an element differed by 0.01 e in the median, and by about 0.3 e at most, in perchlorates, where our DFT code's match a calculation with all the electrons."}, "notes": ["A Bader charge is not an oxidation state: in a salt it's usually smaller, and in an alloy it also counts how the atoms share the space.", "Our own script averages the atoms' charges, and gives any maximum of the density on a bond between two like atoms of a non-metal or metalloid to those atoms.", "The values leave out spin–orbit coupling.", "The remaining notes are on the crystal's structure and ground state.", "A partly filled 5f shell has several states in r²SCAN, and a calculation can end in one that is up to 0.1 eV per atom above the lowest, with another gap and another ranking of the magnetic orders.", "The ground state's moments on neptunium are the spins alone, without the orbital moments that spin–orbit coupling brings. The real moments on neptunium, and their order, may be quite different, or they may vanish.", "r²SCAN puts the filled 5f levels of neptunium too high and the empty ones too low, so the real gap may be much wider than r²SCAN's.", "With spin–orbit coupling a gap in r²SCAN+rVV10 is usually too narrow, so it needn't be nearer the real one than the gap without.", "r²SCAN+rVV10 can choose the wrong magnetic order, or give one to a crystal that really has none."], "caution": "The crystal's structure or ground state is in some doubt; see the notes after the results.", "values": {"mean_charges_e": {"Cs": 0.79, "Pb": 1.07, "Np": 2.05, "S": -1.09}, "mean_basin_volumes_Å3": {"Cs": 36.6, "Pb": 25.4, "Np": 18.5, "S": 31.3}}, "structure": {"cell": {"a": 7.356, "b": 12.686, "c": 8.228, "beta": 107.07}, "sites": [["Cs", "2a", 0, 0, 0], ["Cs", "4g", 0, 0.3205, 0], ["Pb", "4h", 0, 0.1647, 0.5], ["Np", "2d", 0, 0.5, 0.5], ["S", "4i", 0.2661, 0, 0.6927], ["S", "8j", 0.2106, 0.3496, 0.6846]], "relaxed_in": "r²SCAN+rVV10", "starting_structure": "a calculated one from the Alexandria database"}, "ground_state": {"method": "r²SCAN+rVV10", "program": "our DFT code", "energy_above_hull_meV_per_atom": 10, "magnetic_order": "antiferromagnetic"}, "notes_on_the_results": {"notes": ["The remaining notes are on the crystal's structure and ground state.", "In its magnetic order, a distortion shifts atoms by up to 0.01 Å, which is averaged out in the structure that is given."]}, "run_times": {"this_property": ["Our DFT code, r²SCAN+rVV10 single point with Bader charges (24 atoms, 64 k-points, spin-polarised): 6.3 min on 16 vCPUs (Intel Xeon)."]}}